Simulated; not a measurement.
{"formula": "Zn4(P2S6)3", "space_group": "C2/m", "property": "point defect", "of": {"defect": "S vacancy", "site": ["S", "4i", 0.3966, 0, 0.119]}, "method": {"name": "HSE06 supercell at one k-point, with the atoms held where r²SCAN+rVV10 left them after a search in PBEsol, and corrected for its size", "program": "VASP 6.6.1, with our DFT code for the band gap and the permittivities, and pydefect 0.10.1 for the correction", "known_error": "Seven anion vacancies' levels were 0.5 eV from measured ones on average."}, "notes": ["The remaining notes are on the crystal's structure and ground state.", "The gap in r²SCAN+rVV10 is typically 20 to 30% too narrow, by our tests."], "caution": "Some of these results are doubtful; see the notes after them.", "structure": {"cell": {"a": 18.169, "b": 10.608, "c": 6.531, "beta": 95.74}, "sites": [["Zn", "8j", 0.1255, 0.1738, 0.1751], ["P", "4i", 0.0241, 0, 0.8495], ["P", "4i", 0.2805, 0, 0.1228], ["P", "4i", 0.3751, 0, 0.7923], ["S", "4i", 0.0733, 0, 0.3441], ["S", "4i", 0.2583, 0, 0.7954], ["S", "4i", 0.3966, 0, 0.119], ["S", "8j", 0.0804, 0.1621, 0.829], ["S", "8j", 0.0842, 0.3498, 0.3419], ["S", "8j", 0.2474, 0.3383, 0.7469]], "relaxed_in": "r²SCAN+rVV10", "starting_structure": "a measured one from the Crystallography Open Database"}, "values": {"host_band_gap_eV": 2.77, "stable_charges": [0, -2], "further_charges_may_be_stable": true, "transition_levels": [{"charges": "0/-2", "above_valence_band_eV": 2.32, "below_conduction_band_eV": 0.45}]}, "ground_state": {"method": "r²SCAN+rVV10", "program": "our DFT code", "energy_above_hull_meV_per_atom": 0, "magnetic_order": "none"}, "notes_on_the_results": {"notes": ["From another starting structure this defect rearranged the whole cell, so a lower form exists, its energies are upper limits, and its levels may be wrong.", "Charges from +2 to −2 were calculated, in a supercell of 56 atoms whose images lie 10.6 Å apart. There, at one mean-value k-point, away from Γ, VASP relaxed 16 defect structures with PBEsol, and then, with r²SCAN+rVV10, the best at each charge that the defect held. A relaxation stops, often at its first step in the second functional, once it is predicted to gain under 4 meV more in the first or 8 meV in the second, and that gain is counted. One that runs out of steps may have up to 50 meV left. The size correction (after Kumagai and Oba) uses a static permittivity of 4.8 to 7.5 by axis. Of three sites it is on the one that is lowest at a charge of 0, by 0.01 and 0.59 eV in PBEsol. Its other charges were started only there, and on another site its levels may differ. Of the six sites that S has, only three were calculated.", "VASP then ran HSE06 on three of the defect's structures and on the perfect cell, with the atoms held. Those are the states that were stable in r²SCAN or might become so, and the hybrid hasn't tested any other charge. The valence-band top is the perfect cell's highest level, moved by r²SCAN's step from its k-point to the true top, and the gap of 2.8 eV is HSE06's by our DFT code.", "As the Fermi level rises through the gap, the defect's charge seems to go from 0 to −2. (0/−2) lies 2.32 eV above the valence-band top and 0.45 eV below the conduction-band bottom. It takes more than one electron at once, but there the charge −1 lies 0.05 eV higher, so near that a negative U isn't shown. No positive state was found to be stable in the gap.", "Counting from the valence-band top, the study from r²SCAN+rVV10's energies, in the same gap, has (0/−1) at 2.19 eV; (−1/−2) at 2.23 eV.", "At a charge of 0, its 2 nearest P (at first 2.12 Å away) move about 0.05 Å outwards. At a charge of −2, its 2 nearest P (at first 2.12 Å away) move about 0.3 Å inwards.", "The study in r²SCAN has these doubts, which the hybrid hasn't tested. A separate search, for the crystal's doping limits, found this defect lower, with a formation energy at the valence-band top of 0.92 eV at a charge of +1, though perhaps on another site. So a stable charge or a level may be missing or wrong here.", "HSE06 often makes so wide a gap too narrow, by a few tenths of an eV or, in the widest, by over 2 eV, so levels may lie further from one edge or both than is given, and one just inside the true gap may be missed."]}, "run_times": {"this_property": ["Our DFT code, r²SCAN single point (28 atoms, 24 k-points): 19 s on 4 vCPUs (AMD EPYC).", "Our DFT code, r²SCAN single point (28 atoms, 64 k-points): 10 s on 16 vCPUs (AMD EPYC).", "Our DFT code, r²SCAN single point with band energies, 4 runs (28 atoms): from 8 s (24 k-points, bands at 11 k-points) to 14 s (24 k-points, bands at 47 k-points) on 16 vCPUs (AMD EPYC), summing to 44 s.", "Our DFT code, HSE06 single point with band energies (28 atoms, 30 k-points, bands at 2 k-points): 5.5 min on 32 vCPUs (AMD EPYC).", "Our DFT code, r²SCAN DFPT Γ-point phonons, permittivity and Born charges with their ground state (28 atoms, 30 k-points, further k-points of its own for the field's response): 2.6 min on 16 vCPUs (AMD EPYC).", "pydefect, finite-size charge corrections, 15 runs: 2 to 4 s each on 4 vCPUs, summing to 36 s.", "Its runs, timed or not, include those on the perfect crystal, and the semilocal search for the defect's structures."]}}